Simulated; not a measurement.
{"formula": "VNi4Zn", "space_group": "C2/m", "property": "plasma frequency and Fermi velocity", "method": {"name": "r²SCAN", "program": "The DFT code and BoltzTraP2 26.3.1", "known_error": "In our tests on 28 metals, its plasma frequencies missed the measured ones by 13% in the median and were mostly too high, most of all in the magnets Fe and FeSn, at 1.7 and 2.6 times the measured."}, "notes": ["BoltzTraP2 interpolated the bands from 826 irreducible k-points. The sums over the Fermi surface are at 300 K, without spin–orbit coupling. The plasma frequency is Drude's, unscreened. All electrons are taken to have one mean free path λ, which isn't calculated. Correlations that make electrons heavier are left out."], "values": {"plasma_frequency_eV": 4.29, "rms_fermi_velocity_1e5_m_per_s": 3.14, "resistivity_times_mean_free_path_1e-16_ohm_m2": 8.85, "lowest_plasma_frequency_eV": 3.26, "highest_plasma_frequency_eV": 5.65, "resistivity_times_mean_free_path_along_best_axis_1e-16_ohm_m2": 5.4, "resistivity_times_mean_free_path_along_worst_axis_1e-16_ohm_m2": 14.8}, "structure": {"cell": {"a": 8.379, "b": 2.513, "c": 7.005, "beta": 114.87}, "sites": [["V", "2a", 0, 0, 0], ["Ni", "4i", 0.3287, 0, 0.1641], ["Ni", "4i", 0.3336, 0, 0.6668], ["Zn", "2c", 0, 0, 0.5]], "relaxed_in": "r²SCAN", "starting_structure": "a calculated one from the Alexandria database"}, "ground_state": {"method": "r²SCAN", "program": "dft", "energy_above_hull_meV_per_atom": 91, "magnetic_order": "none"}, "notes_on_the_results": {"notes": ["The plasma frequency is 5.65 eV along b, 3.55 at 7° from c and 3.26 at 7° from the normal to the bc plane, with a root mean square of 4.29. On their own k-mesh, these sums have 0.80 states per eV and atom at the Fermi level.", "The resistivity times λ is 5.40 × 10⁻¹⁶ Ω m² along b, 11.6 at 6° from c and 14.8 at 6° from the normal to the bc plane, with a harmonic mean of 8.85."]}, "run_times": {"this_property": ["r²SCAN single point with band energies, 2 runs (6 atoms, 735 k-points): 18 s (bands at 295 k-points) and 19 s (bands at 320 k-points) on 4 vCPUs (AMD EPYC).", "r²SCAN single point with band energies (6 atoms, 735 k-points, bands at 826 k-points): 12 s on 16 vCPUs (Intel Xeon).", "BoltzTraP2, band interpolation and Boltzmann transport, 2 runs (6 atoms, 8 bands): 6 s (295 irreducible k-points) and 8 s (826 irreducible k-points) on 4 vCPUs (Intel Xeon).", "Together these used 6.6 vCPU-minutes."]}}